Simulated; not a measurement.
{"formula": "AgAlSe2", "space_group": "I-42d", "property": "relaxed structure and ground state", "method": {"name": "BEEF-vdW", "program": "VASP 6.6.1", "in_general": "The crystal is relaxed with density functional theory in VASP, a plane-wave PAW code, using BEEF-vdW, a nonlocal van der Waals functional that was trained on molecules, solids and surfaces, with spin. DFT starts from a learned potential's guess (PET-MAD or PET-OMat) where that lies near the starting structure, and from the starting structure too where the guess goes far. A few collinear magnetic orders are tried wherever a moment survives, and the relaxation keeps the starting symmetry unless such an order lowers it. All this is at 0 K, for perfectly ordered crystals, without zero-point energy, spin–orbit coupling or a Hubbard U. VASP gives the energies, forces and stresses, and our own optimiser moves the atoms and the cell, with the stress corrected for the finite cutoff."}, "values": {"volume_Å3_per_atom": 25.87, "density_g_per_cm3": 4.7, "formation_energy_eV_per_atom": -0.622, "band_gap_eV": 1.24, "least_direct_gap_eV": 1.24, "magnetic_order": "none"}, "structure": {"cell": {"a": 6.12, "c": 11.049}, "sites": [["Ag", "4a", 0, 0, 0], ["Al", "4b", 0, 0, 0.5], ["Se", "8d", 0.2908, 0.25, 0.125]], "relaxed_in": "BEEF-vdW", "starting_structure": "a measured one from the Crystallography Open Database", "before_relaxation": {"space_group": "I-42d", "cell": {"a": 5.956, "c": 10.75}, "sites": [["Ag", "4a", 0, 0, 0], ["Al", "4b", 0, 0, 0.5], ["Se", "8d", 0.27, 0.25, 0.125]]}}, "measured": ["Measured at an unlisted temperature: a = 5.956 Å and c = 10.750 Å (Hahn et al., Zeitschrift für anorganische und allgemeine Chemie, 1953; COD 1509160). The relaxed volume is 8.5% larger. In the measured cell, the relaxed fractional coordinates put every atom within 0.13 Å of its measured place."], "notes_on_the_results": {"notes": ["Relaxed AgAlSe₂: space group I-42d, 8 atoms in the primitive cell, 25.87 Å³ per atom, 4.70 g/cm³", "Neighbours: Ag has 4 Se at 2.72 Å [AgSe₄ tetrahedron, angles 105 to 119°]. Al has 4 Se at 2.43 Å [AlSe₄ tetrahedron]. Se has 2 Al at 2.43 Å (116° apart) and 2 Ag at 2.72 Å.", "Formation energy: −0.622 eV per atom, from fcc Ag (space group Fm-3m), fcc Al (space group Fm-3m) and trigonal Se (space group P3_121).", "Magnetism: no moments survive from a start with parallel spins.", "Band gap (BEEF-vdW): 1.24 eV, direct, at Γ."]}, "run_times": {"this_calculation": ["VASP, BEEF-vdW single point, 2 runs (8 atoms): 47 s (3×3×3 k-mesh, spin-polarised, light settings) and 54 s (5×5×5 k-mesh) on 16 vCPUs (AMD EPYC).", "The learned potential PET-OMat, finite-difference Hessian to precondition DFT's relaxation (8 atoms): 11 s on 4 vCPUs (Intel Xeon).", "VASP, BEEF-vdW relaxation (8 atoms, 3×3×3 k-mesh, 3 steps): 70 s on 16 vCPUs (Intel Xeon).", "VASP, BEEF-vdW single point with band energies (8 atoms, 75 k-points, bands at 52 k-points): 56 s on 16 vCPUs (Intel Xeon).", "Together these used 61 vCPU-minutes."]}}